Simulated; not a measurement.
{"formula": "MnInZrSe3", "space_group": "Cmcm", "property": "magnetic ground state among collinear orders", "method": {"name": "r²SCAN", "program": "dft", "known_error": "On metals of V to Ni other than oxides and halides in our tests, it told rightly whether a magnet has a net moment or is an antiferromagnet in 82 of 96, made strong magnets' net moments 14% too large on average, and gave moments to 13 of 22 that have no magnetic order. Its competing phases and elements may have used one too. Put on one zero, their energies agreed within 0.13 meV per atom in nine of ten, but about one magnetic run in fifty ended in another state."}, "notes": ["The moments are spins alone, and a site's is that within a sphere whose radius is about 0.4 of its atom's shortest bond.", "A label such as Se1 counts that element's sites, in the structure's order.", "Without a U, r²SCAN can turn an insulating sulfide or selenide with moments into a metal, as r²SCAN did GaV₄S₈ in our tests, though most such metals had no gap in HSE06 either.", "r²SCAN can give a metal moments that are too large, or that the real one lacks, and can choose the wrong order."], "caution": "Some of these results are doubtful; see the notes after them.", "values": {"magnetic_order": "antiferromagnetic", "kind_of_order_is_decided_in_this_method": false, "net_moment_μB_per_formula_unit": 0.0, "site_moments_μB": {"Mn": [3.91, -3.91], "Zr": [0.31, -0.31], "Se1": [0.05, -0.05]}, "list_of_orders": [{"order": "the ground state's order (spins opposed in none of the Mn–Mn pairs at 3.91 Å, none at 5.36 Å and all at 7.47 Å)", "energy_meV_per_magnetic_atom": -6.1}, {"order": "parallel spins on Mn with Zr opposed", "energy_meV_per_magnetic_atom": 0}, {"order": "spins opposed in none of the Mn–Mn pairs at 3.91 Å, 1/4 at 5.36 Å and all at 7.47 Å", "energy_meV_per_magnetic_atom": 43}, {"order": "spins opposed in all of the Mn–Mn pairs at 3.91 Å, all at 5.36 Å and half at 7.47 Å", "energy_meV_per_magnetic_atom": 46}]}, "structure": {"cell": {"a": 3.897, "b": 14.374, "c": 10.391}, "sites": [["Mn", "4c", 0, 0.4501, 0.25], ["In", "4c", 0, 0.7435, 0.25], ["Zr", "4a", 0, 0, 0], ["Se", "4c", 0, 0.0623, 0.25], ["Se", "8f", 0, 0.3683, 0.0413]], "relaxed_in": "r²SCAN", "starting_structure": "a calculated one from the Alexandria database"}, "ground_state": {"method": "r²SCAN", "program": "dft", "energy_above_hull_meV_per_atom": 77}, "notes_on_the_results": {"notes": ["By their coarse meshes of k-points, the list's energies can be several meV off.", "The magnetic order is undecided, since the lowest states are too close to rank with confidence. One of them has a net moment of 4.0 μB per formula unit, and the values are for another. Spins are parallel out to 6.65 Å, and opposed in all of the Mn–Mn pairs at 7.45 Å and in none at 7.79 Å. The spins form alternating (012) layers, 2.4 Å apart. The pairs that Se bridges at over 140° are Zr–Se–Zr at 5.20 Å (142°), all parallel.", "This is the lowest state found from ten collinear starts. The list's distances and energies, per Mn, are from rougher runs with fewer k-points, on the structure relaxed from parallel spins. With the two compared states relaxed and with the full k-points, this state lies 3.9 meV per Mn below the state whose large Mn spins are parallel. The list leaves out further states, from +78 up."]}}